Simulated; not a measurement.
{"formula": "SrIrSb2", "space_group": "Cmcm", "property": "electric field gradients and quadrupole couplings", "method": {"name": "r²SCAN+rVV10", "program": "dft", "known_error": "These runs use's own PAW data, which differ from the ground state's."}, "notes": ["The gradients are for atoms at rest. Vzz is the tensor's principal value of largest size. A coupling is the size of eQVzz/h, for the isotope's tabulated quadrupole moment Q (Stone, IAEA, INDC(NDS)-0833, 2021). A site's number counts its element's sites in the structure's order.", "Spin–orbit coupling is left out, which can move the gradients at and beside Ir and Sb. In our tests it moved some heavy elements' by next to nothing, and Bi's in Bi₂Se₃ by over half."], "caution": "Some of these results are doubtful; see the notes after them.", "values": {"sites": {"Sr": {"Vzz_1e21_V_per_m2": 1.43, "asymmetry": 0.15, "isotope": "87Sr", "quadrupole_coupling_size_MHz": 10.5, "highest_NQR_line_MHz": 1.75}, "Ir": {"Vzz_1e21_V_per_m2": -8.44, "asymmetry": 0.17, "Vzz_axis": "along b (towards a neighbouring Sb)", "isotope": "191Ir", "quadrupole_coupling_size_MHz": 167, "highest_NQR_line_MHz": 83.7}, "Sb1": {"Vzz_1e21_V_per_m2": 28.2, "asymmetry": 0.41, "isotope": "121Sb", "quadrupole_coupling_size_MHz": 370, "highest_NQR_line_MHz": 108}, "Sb2": {"Vzz_1e21_V_per_m2": -12.3, "asymmetry": 0.29, "isotope": "121Sb", "quadrupole_coupling_size_MHz": 162, "highest_NQR_line_MHz": 47.8}}}, "structure": {"cell": {"a": 4.665, "b": 18.349, "c": 4.808}, "sites": [["Sr", "4c", 0, 0.1092, 0.25], ["Ir", "4c", 0, 0.3143, 0.25], ["Sb", "4c", 0, 0.4546, 0.25], ["Sb", "4c", 0, 0.7478, 0.25]], "relaxed_in": "r²SCAN+rVV10", "starting_structure": "a calculated one from the Alexandria database"}, "ground_state": {"method": "r²SCAN+rVV10", "program": "dft", "energy_above_hull_meV_per_atom": 56, "magnetic_order": "none"}, "notes_on_the_results": {"notes": ["By Löwdin's projections in the DFT code, Ir's d orbitals hold 8.24 electrons, and dxy + dx²−y² − (dxz + dyz)/2 − dz² is −0.14, with z along the axis of Vzz. These counts move charge from anions to cations, so they compare only between sites with like neighbours, and to about 0.03 electron. A positive imbalance makes Vzz more positive, but uneven p orbitals, which aren't counted, often outweigh it.", "The gradient at Ir is less sure than the known error says.", "At Sr, Sb1 and Sb2, a coarser mesh of k-points may change the gradient by up to a quarter, or by 0.04 × 10²¹ V/m² where it is small."]}, "run_times": {"this_property": ["r²SCAN+rVV10 single point with electric field gradients (8 atoms, 1,944 k-points): 2.3 min on 4 vCPUs (Intel Xeon).", "r²SCAN+rVV10 single point with electric field gradients on a coarser k-mesh as a check (8 atoms, 1,080 k-points): 2.1 min on 4 vCPUs (Intel Xeon).", "r²SCAN+rVV10 single point (8 atoms, 450 k-points): 13 s on 16 vCPUs (AMD EPYC).", "Together these used 21 vCPU-minutes."]}}